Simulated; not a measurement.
{"film": "RhAl", "face": "RhAl(110)", "precursor": "RhCp(CO)2", "co_reactants": ["Al(C2H5)3"], "abbreviations": {"CpH": "cyclopentadiene, C5H6", "Cp": "cyclopentadienyl, C5H5"}, "about": "A calculated cycle of thermal atomic layer deposition (ALD), in growth on one face of the film itself, so it says nothing of nucleation on another material. Its values are calculated, and use a measurement only where they say so. The precursor and the process may never have been tried, and volatility wasn't calculated. * marks an adsorbed species, (g) a gas and (s) a solid. Formulas show which atoms are joined, and no multiple bonds.", "caveat": "In rev-vdW-DF2's tests of this slab with Cl, CO and an adatom, a finer k-mesh than the energies' moved an energy of adsorption by up to 0.04 eV (2.3%), a wider cell (where the site was the same) by 0.009 eV (0.5%), and more held layers by 0.06 eV (3.7%), where the percentages are of those energies' mean size.", "series": ["Thermal ALD on RhAl(110) with Al(C2H5)3, in which the metal's precursor changes", "Thermal ALD on RhAl(110) from RhCp(CO)2, in which the co-reactant changes", "Thermal ALD from RhCp(CO)2 and Al(C2H5)3, in which the film or its face changes"], "conditions": "RhCp(CO)2 at 10 Pa for 2 s, then Al(C2H5)3 at 100 Pa for 10 s, each followed by 5 s in vacuum. Single Al(C2H5)3 units are in equilibrium with larger molecules, which are taken to land as such units with no barrier.", "method": {"slab": "The slab was cut from the crystal at rev-vdW-DF2's lattice (a = 2.990 Å), and is 6.4 Å thick, with its lowest 50% of atoms held and Al and Rh outermost. In rev-vdW-DF2 it had the lowest surface energy of 8 endings of 5 low-index faces that aren't polar, each in its smallest cell, at chemical potentials midway between those of the film's equilibria with its two neighbouring solids.", "dft": "Plane-wave PAW DFT in our DFT code. Each adsorbed fragment and each step was calculated alone on a slab about 11 to 14 Å wide. Learned potentials proposed poses and paths, and rev-vdW-DF2 gave the structures and the adsorbates' harmonic vibrations. r²SCAN+rVV10, optB88-vdW and RPBE are single points on those. optB88-vdW is close kin to rev-vdW-DF2, so their agreement shows little. RPBE has no dispersion, and can leave a molecule unbound on those structures, which acts as a false barrier to its landing, so its kinetics means little for bulky precursors.", "network": "The steps were listed by rule: the loss of each ligand, the scissions of small fragments, chosen transfers of H and of ligands, and the ways to volatile products. A step outside that list may be faster. A metal complex or silane that any of our cycles doses is taken only in the pose in which it lands, even where a step makes it on the face. Some have a form that is lower by 0.2 to about 2 eV, so such a step can be far too slow. A larger ligand breaks down only by the one or two routes that a rough search with the learned potential PET-MAD found easiest, and takes H in one order. That choice matters: for one Ru precursor, adding other cycles' carbon fragments cut the growth 7 to 600 times, and the precursor's own deposition thousands of times. The co-reactant by itself runs on all this cycle's steps, which depend on the precursor's ligands, so its own deposit, and whether growth counts as self-limited, can differ greatly between cycles on one face.", "rates": "Harmonic transition-state theory, on the adsorbates' own modes less a saddle's lowest, with those under 50 cm⁻¹ raised to that, and ideal gases with their full entropy. There's no tunnelling, and equivalent paths count once. Diffusion and a molecule's landing in its adsorbed state are assumed to have no barrier. An atom joins or leaves a solid, with no barrier, as a bare adatom. On a flat face a lone one usually lies well above the solid, so the last ligand may leave more easily at a real step or island. A metal atom can also do so with one of the face's O, as at a kink, and in a further run with one halogen. Either can give etching, which may or may not be real. Where DFT's layers of a compound film's own elements, or of Al or Zn, gather into islands, atoms also pass straight between those and the solids, which can speed etching as well as growth, though a step's values are a lone adatom's. Other atoms first have to leave theirs.", "simulation": "Our own mean-field rate equations, with 15 sites a nm² and nothing fitted to measurements, ran from the clean face for up to 100 cycles. Residues can go on building up for thousands, so even a growth that isn't marked as still changing may later fall, or stop. By-products never return, one with a metal, Si or B but no C or H leaves no faster than its vapour pressure in that functional allows (where it isn't also a reactant, and the calculated solids and 100 Pa of O2 can make it up; RPBE's is often many powers of ten above the others', and can give false etching), and the face keeps its structure. In a cycle, residues stay on top and block the face, and a solid that their chemical potentials favour is only noted. The precursor was also run by itself, on the steps that all its cycles on this face share, and once more with its metal's carbides, nitrides, oxides and phosphides free to grow and one atomic layer of the film within reach. Any carbon of its own can also become graphite, with no barrier, in a third such run, and in no other. In those three its own O, and its N except on a nitride, are crowded as its other fragments are. No other solid has a surface of its own, so the model can miss the growth of an oxide that ends a real window. The cycles ended sooner only where they repeated exactly, or were very slow to integrate. Any others are marked as still changing if their deposit varied by over 5% plus 0.005 atoms a nm² in the last 30, unless they swing. A swing's mean can depend on the time steps. The metal and each calculated compound of the film's two elements can grow, with no barrier to nucleation or to mixing, though a bare metal atom reaches a compound only through its pure solid, and one atomic layer of the earlier film can react in each cycle, or in the whole of a reactant's run by itself. Many windows rest on that depth. Bare foreign adatoms that are under 1e-20 a site name no solid, unless the face also holds islands of them, or bare carbon chains.", "crowding": "A fragment's binding weakens as in DFT's layers of it, or of one with the same two or more atoms other than H, and steeply beyond the densest, which a small cell can make too sharp for a large ligand. Any other, and NH3, is raised by the layer's spreading pressure times its van der Waals footprint, and if it's volatile by at most its binding. Any attraction in DFT's layers is left out, unless single atoms gather into islands. A gas with a calculated vapour pressure counts as volatile above 1e-4 Pa, a sharp switch that can itself start or stop the growth. Only this cycle's own layers lend their curves, so another cycle on this face may crowd the same fragment differently. A molecule that may lie on top of the layer takes almost no room, so one that evaporates slowly can pile up past a layer. A metal complex's saddle is raised as its reactants are, and any other by the mean of its two sides. There are no hydrogen bonds between unlike species, so NH3 and H2O are hindered too much. In 5678 of our rev-vdW-DF2 calculations of a fragment or a saddle in a layer of another, made after this rule was chosen, the mean rise was 0.52 eV, and 0.80 eV by this rule, whose mean error was 0.50 eV (77% of the rises' mean size). 40% of those layers were of O, CO, Cl or F, and 75% on pure metals. A full layer can jam, since a step's products need their whole size in it, which can give a false lack of growth. Growth can be very sensitive to those sizes: making one residue 7% smaller cut one cycle's a hundredfold, and giving fragments that differ only in H their own sizes, in place of one, moved some onsets by over 200 K, in several functionals alike. The model also assumes that H crowds only H, that bare metal atoms crowd only each other, that a co-reactant's own O, N, halogen, Si, B, Al or Zn species crowd only each other (but for O beside a halide or oxide precursor), and that all the rest crowd each other. In DFT's layers those groups do crowd each other. The assumption stands in for a real layer's defects and for reactions on top of it, so the groups' amounts can add up to more than a real face holds. One further run has a single group. Where a layer was calculated in two cells, and its lone fragment binds more strongly in the wider one than in the narrower, that gain is left out, as is any smaller repulsion."}, "checks_against_measurements": ["This model missed our pass mark against published processes (70% of each outcome right, and temperatures within 50 K, better than guessing their median and 75% in order). So did an earlier version, whose cases guided its changes. It ran at its own doses, on flat faces, and is fitted to no case, but wasn't built blind to any. Growth counted, self-limited or not, at any temperature that the paper tried, unless one foreign solid stayed favoured. The figures are rev-vdW-DF2's. Its new cases are too few for a pass. Of 6 processes that grew the metal, it grew it in 3, but all of those are just old cases with one more dose. In 6 that grew an oxide or a nitride, it grew no metal, but nothing else either. For 7 precursors, its temperatures of decomposition were a mean 219 K from the published ones (42% of the absolute temperature; +162 K with its sign), or 120 K (23%; +40 K) if their carbon can become graphite, against 85 K for guessing their median. Many of the published ones are only upper bounds, and one is disputed. On the old cases, which are no test of the changes, it grew the metal in 19 of the 24 that did (RPBE in 4, and rev-vdW-DF2 in 2 if every adsorbate crowds every other), and wrongly in 3 of the 11 that didn't. It was off by 78 K (16%; +58 K) in 18 lowest reported temperatures of growth, against 47 K for guessing, and by 267 K (50%; +255 K) in 8 of decomposition, or 126 K (24%; +37 K) with graphite, against 86 K. Temperatures outside 50 to 650 °C count as those ends, and without graphite 9 of the 15 precursors didn't decompose below 650 °C. Most of the processes that grew the metal burn the ligands of Ru, Rh or Ir, and none confirms the model's growth from a chloride, or of a silicide or an aluminide.", "Against the tabulated enthalpies of 26 whole reactions of 12 precursors (halides, carbonyls and RuO₄), for each molecule of precursor, the mean absolute error was 1.57 eV (47% of the mean size) in rev-vdW-DF2, 1.59 (47%) in r²SCAN+rVV10, 1.94 (57%) in optB88-vdW and 1.76 (52%) in RPBE. Every one was too far uphill in every method, so the methods' spread doesn't show this error. VASP repeated three of them in all but RPBE, and was a further 0.05 to 0.36 eV uphill (2% to 13% of the error). In rev-vdW-DF2, 93 differences between them of over 0.3 eV (5.1 on average) were 15% off, and 95% had the right sign. So rev-vdW-DF2 missed our pass mark (0.5 eV and 15%). For 3 that burn two precursors' ligands, the mean absolute error was 5.53 eV (8.9% of the mean size) in rev-vdW-DF2, 4.46 (7.1%) in r²SCAN+rVV10, 5.67 (9.1%) in optB88-vdW and 4.88 (7.8%) in RPBE. So rev-vdW-DF2 missed our pass mark (the same).", "Against 15 barriers of small molecules on Ru, Rh, Ir and NiAl, derived from measurements (three are those of functionals that match molecular beams, one of them RPBE), the mean absolute error was 0.41 eV (46% of the mean size) in rev-vdW-DF2, 0.50 (55%) in r²SCAN+rVV10, 0.35 (39%) in optB88-vdW and 0.16 (18%) in RPBE. On average rev-vdW-DF2 put the 7 from the gas 0.56 eV (77%) too low, the 5 splittings on the surface 0.29 eV (31%) too low and the 3 recombinations 0.28 eV (22%) too high. In rev-vdW-DF2, 29 differences between them of over 0.2 eV (0.87 on average) were 58% off, and 86% had the right sign. So rev-vdW-DF2 missed our pass mark (0.2 eV and 25%, with differences under 50% off and 85% right in sign). RPBE met it. Trends between faces are barely tested. No measured case had a halogen, a precursor or a large ligand, or was on Mo or a silicide.", "Against 9 binding energies of H, O and small molecules on Ru, Rh and Ir, derived from measurements, the mean absolute error was 0.33 eV (29% of the mean size) in rev-vdW-DF2, 0.49 (43%) in r²SCAN+rVV10, 0.33 (29%) in optB88-vdW and 0.29 (25%) in RPBE. In rev-vdW-DF2, all of them were too strong. RPBE's error is mostly that of NH₃ and two alkanes, which it binds too weakly or not at all. In rev-vdW-DF2, 7 differences between them of over 0.2 eV (0.61 on average) were 25% off, and 100% had the right sign. So rev-vdW-DF2 missed our pass mark (0.2 eV and 25%, with differences under 50% off and 85% right in sign). Trends between faces are barely tested. No measured case had a halogen, a precursor or a large ligand, or was on Mo or a compound."], "this_network": {"fragments": 75, "steps": {"with a saddle": 103, "with no saddle on their lowest proposed path": 1, "with an estimated top": 1}, "layers": 15}, "how_steps_are_given": "Each functional's list is the reaction energy and the barrier (electronic, in eV), and log10 of the rate constant per second at 200, 300 and 400 °C. All are for the bare face, and count from reactants that lie apart, so crowding changes them. A rate is the constant times each reactant's coverage, and a landing's is for one site at its dose's pressure. The bonds and the prefactor are rev-vdW-DF2's, and the prefactor goes with the electronic barrier at 300 °C. The lists of fastest steps rank only scissions, chosen transfers and desorption, and not additions or most other reverse steps, which may be faster.", "cycle": {"simulation": "rev-vdW-DF2's at 400 °C", "outcome": "no growth of RhAl, with solid C favoured; the co-reactant by itself, from the clean face, goes on depositing its own metal", "route": "A closed route for one unit of film, which doesn't run at any useful rate. It's pieced together from the commonest steps in any of that simulation's cycles, with a preference for taking up a co-reactant and for ordinary by-products.", "net": {"reaction": "RhCp(CO)2(g) + 2 Al(C2H5)3(g) → RhAl(s) + AlCp(g) + 6 C2H4(g) + 2 CO(g) + 3 H2(g)", "electronic energy, and free energy at 200, 300 and 400 °C with each gas at 1 bar, in eV": {"rev-vdW-DF2": [5.24, -1.29, -2.45, -3.6], "r²SCAN+rVV10": [6.07, -0.47, -1.63, -2.77], "optB88-vdW": [5.23, -1.31, -2.47, -3.61], "RPBE": [4.58, -1.96, -3.12, -4.26]}, "agreement": "The functionals agree on the sign at 300 °C, where they differ by up to 1.49 eV, or 62% of its mean size.", "by_other_methods": {"about": "Enthalpy at 298 K, partly from measurement. The gases and the solid's free atoms are in each method, in Gaussians, with rev-vdW-DF2's vibrations. The atoms condense by their elements' measured enthalpies of sublimation (CRC Handbook, 2000), and a compound forms from its elements in rev-vdW-DF2. It has no spin–orbit coupling, whose lowering of a heavy atom would put deposition further downhill. No rate or simulation uses it. Against the tabulated enthalpies of 12 reductions of gaseous halides and oxides by H₂, the mean absolute error was 0.46 eV (20% of the mean size) in ωB97M-V, 0.55 (23%) in ωB97M(2) and 0.35 (15%) in CCSD(T). So ωB97M-V missed our pass mark (0.5 eV and 15%). On the 26 reactions by which the slabs' methods were checked, the mean absolute error was 0.72 eV (21% of the mean size) in ωB97M-V, 0.85 (25%) in ωB97M(2) and 0.32 (9.4%) in CCSD(T). On the 3 that burn ligands, the mean absolute error was 1.68 eV (2.7% of the mean size) in ωB97M-V, 1.68 (2.7%) in ωB97M(2) and 0.32 (2.1%) in CCSD(T) (on the 1 that gave a value). No scored case had Rh or Ir.", "enthalpy_at_25_°C_eV": {"CCSD(T)": 3.88, "ωB97M-V": 3.77, "ωB97M(2)": 4.49}}}, "doses": [{"dose": "RhCp(CO)2", "sum": "RhCp(CO)2(g) + Al* → RhAl(s) + cyclo[CCCHCHCH]* + 2 CO(g) + H2(g)", "steps": [{"step": "RhCp(CO)2(g) → RhCp(CO)2*", "rev-vdW-DF2": [-2.64, 0.0, 3.7, 3.7, 3.7], "r²SCAN+rVV10": [-2.98, 0.0, 3.7, 3.7, 3.7], "optB88-vdW": [-2.59, 0.0, 3.7, 3.7, 3.7], "RPBE": [-1.05, 0.0, 3.7, 3.7, 3.7]}, {"step": "RhCp(CO)2* → Rh(CO)2* + (Cp)*", "note": "Its lowest proposed path had no saddle. Any further barrier is the height of a pose on that path over the lowest one.", "rev-vdW-DF2": [-0.41, 0.0, 13.0, 13.1, 13.1], "r²SCAN+rVV10": [-0.38, 0.0, 13.0, 13.1, 13.1], "optB88-vdW": [-0.38, 0.0, 13.0, 13.1, 13.1], "RPBE": [-0.19, 0.22, 12.1, 12.5, 12.8], "log10_prefactor": 13.1}, {"step": "(Cp)* → cyclo[CCHCHCHCH]* + H*", "rev-vdW-DF2": [0.45, 0.97, 4.0, 5.6, 6.7], "r²SCAN+rVV10": [0.47, 0.98, 3.9, 5.5, 6.7], "optB88-vdW": [0.44, 1.0, 3.7, 5.3, 6.5], "RPBE": [0.54, 0.96, 4.2, 5.7, 6.9], "bonds_at_the_saddle": "C–H 1.75 Å", "log10_prefactor": 14.2}, {"step": "cyclo[CCHCHCHCH]* → cyclo[CCCHCHCH]* + H*", "rev-vdW-DF2": [-0.15, 0.58, 8.2, 9.1, 9.8], "r²SCAN+rVV10": [-0.29, 0.52, 8.9, 9.7, 10.3], "optB88-vdW": [-0.07, 0.65, 7.5, 8.5, 9.3], "RPBE": [-0.25, 0.49, 9.2, 10.0, 10.5], "bonds_at_the_saddle": "C–H 1.59 Å", "log10_prefactor": 14.2}, {"step": "Rh(CO)2* → Rh(CO)* + CO*", "rev-vdW-DF2": [0.37, 0.65, 6.3, 7.5, 8.4], "r²SCAN+rVV10": [0.34, 0.61, 6.8, 8.0, 8.8], "optB88-vdW": [0.32, 0.63, 6.5, 7.7, 8.5], "RPBE": [0.16, 0.62, 6.7, 7.8, 8.6], "bonds_at_the_saddle": "Rh–C 2.63 Å", "log10_prefactor": 13.3}, {"step": "Rh(CO)* → Rh* + CO*", "rev-vdW-DF2": [0.17, 0.42, 8.1, 8.8, 9.4], "r²SCAN+rVV10": [0.16, 0.38, 8.6, 9.2, 9.7], "optB88-vdW": [0.18, 0.46, 7.7, 8.5, 9.1], "RPBE": [0.15, 0.56, 6.6, 7.6, 8.4], "bonds_at_the_saddle": "Rh–C 2.50 Å", "log10_prefactor": 12.6}, {"step": "CO* → CO(g)", "times": "2", "rev-vdW-DF2": [1.88, 1.88, -3.6, -0.3, 2.0], "r²SCAN+rVV10": [2.06, 2.06, -5.5, -1.9, 0.7], "optB88-vdW": [1.81, 1.81, -2.9, 0.3, 2.5], "RPBE": [1.52, 1.52, 0.2, 2.9, 4.7], "log10_prefactor": 16.3}, {"step": "2 H* → H2*", "rev-vdW-DF2": [0.47, 0.48, 7.8, 8.9, 9.7], "r²SCAN+rVV10": [0.49, 0.49, 7.6, 8.8, 9.6], "optB88-vdW": [0.45, 0.48, 8.0, 9.1, 9.9], "RPBE": [0.43, 0.45, 8.3, 9.3, 10.0], "bonds_at_the_saddle": "H–H 1.18 Å", "log10_prefactor": 13.2}, {"step": "H2* → H2(g)", "rev-vdW-DF2": [0.52, 0.52, 9.4, 10.3, 10.9], "r²SCAN+rVV10": [0.71, 0.71, 7.3, 8.5, 9.4], "optB88-vdW": [0.41, 0.41, 10.5, 11.2, 11.6], "RPBE": [0.3, 0.3, 11.7, 12.1, 12.5], "log10_prefactor": 14.8}, {"step": "Rh* → Rh(s)", "reaction_energy_eV": {"rev-vdW-DF2": -1.04, "r²SCAN+rVV10": -1.07, "optB88-vdW": -0.93, "RPBE": -0.76}}, {"step": "Rh(s) + Al* → RhAl(s)", "reaction_energy_eV": {"rev-vdW-DF2": -1.54, "r²SCAN+rVV10": -1.76, "optB88-vdW": -1.51, "RPBE": -1.76}}]}, {"dose": "Al(C2H5)3", "sum": "2 Al(C2H5)3(g) + cyclo[CCCHCHCH]* → AlCp(g) + Al* + 6 C2H4(g) + 2 H2(g)", "steps": [{"step": "Al(C2H5)3(g) → Al(C2H5)3*", "times": "2", "rev-vdW-DF2": [-1.74, 0.0, 4.9, 4.8, 4.8], "r²SCAN+rVV10": [-1.99, 0.0, 4.9, 4.8, 4.8], "optB88-vdW": [-1.72, 0.0, 4.9, 4.8, 4.8], "RPBE": [-0.16, 0.0, 0.1, -0.1, -0.2]}, {"step": "Al(C2H5)3* → Al(C2H5)2* + C2H5*", "times": "2", "rev-vdW-DF2": [-0.13, 10.1, 10.5, 10.8], "r²SCAN+rVV10": [-0.16, 0.14, 11.1, 11.4, 11.5], "optB88-vdW": [-0.06, 0.29, 9.5, 10.0, 10.4], "RPBE": [-0.29, 0.36, 8.8, 9.4, 9.9], "bonds_at_the_saddle": "Al–C 2.68 Å", "log10_prefactor": 12.6}, {"step": "Al(C2H5)2* → Al(C2H5)* + C2H5*", "times": "2", "rev-vdW-DF2": [-0.21, 0.2, 11.2, 11.5, 11.7], "r²SCAN+rVV10": [-0.13, 0.22, 10.9, 11.2, 11.5], "optB88-vdW": [-0.22, 0.16, 11.6, 11.8, 12.0], "RPBE": [-0.33, 0.22, 10.9, 11.2, 11.5], "bonds_at_the_saddle": "Al–C 2.61 Å", "log10_prefactor": 13.2}, {"step": "Al(C2H5)* → Al* + C2H5*", "times": "2", "rev-vdW-DF2": [0.88, 1.36, -1.9, 0.6, 2.3], "r²SCAN+rVV10": [1.0, 1.44, -2.7, -0.2, 1.6], "optB88-vdW": [0.92, 1.38, -2.1, 0.3, 2.1], "RPBE": [1.27, 1.83, -6.9, -3.6, -1.3], "bonds_at_the_saddle": "Al–C 2.69 Å", "log10_prefactor": 12.5}, {"step": "C2H5* → C2H4* + H*", "times": "6", "rev-vdW-DF2": [-0.51, 0.48, 8.2, 8.9, 9.3], "r²SCAN+rVV10": [-0.65, 0.41, 8.9, 9.5, 9.9], "optB88-vdW": [-0.4, 0.6, 6.9, 7.8, 8.5], "RPBE": [-0.33, 0.62, 6.6, 7.6, 8.3], "bonds_at_the_saddle": "C–H 1.35 Å", "log10_prefactor": 13.1}, {"step": "cyclo[CCCHCHCH]* + H* → cyclo[CCHCHCHCH]*", "rev-vdW-DF2": [0.15, 0.74, 4.5, 6.0, 7.0], "r²SCAN+rVV10": [0.29, 0.8, 3.8, 5.4, 6.5], "optB88-vdW": [0.07, 0.72, 4.7, 6.1, 7.1], "RPBE": [0.25, 0.74, 4.5, 5.9, 6.9], "bonds_at_the_saddle": "C–H 1.59 Å", "log10_prefactor": 12.4}, {"step": "cyclo[CCHCHCHCH]* + H* → (Cp)*", "rev-vdW-DF2": [-0.45, 0.52, 7.6, 8.6, 9.3], "r²SCAN+rVV10": [-0.47, 0.51, 7.7, 8.7, 9.4], "optB88-vdW": [-0.44, 0.57, 7.1, 8.2, 9.0], "RPBE": [-0.54, 0.42, 8.7, 9.5, 10.1], "bonds_at_the_saddle": "C–H 1.75 Å", "log10_prefactor": 13.2}, {"step": "Al* + (Cp)* → Al(Cp)*", "note": "Its top is the highest of several saddles.", "rev-vdW-DF2": [-0.65, 0.3, 9.6, 10.1, 10.5], "r²SCAN+rVV10": [-0.79, 0.31, 9.5, 10.0, 10.4], "optB88-vdW": [-0.75, 0.29, 9.8, 10.3, 10.6], "RPBE": [-1.34, 0.25, 10.2, 10.6, 10.9], "bonds_at_the_saddle": "Al–C 2.56 Å", "log10_prefactor": 12.8}, {"step": "Al(Cp)* → AlCp(g)", "rev-vdW-DF2": [3.1, 3.1, -15.8, -10.2, -6.4], "r²SCAN+rVV10": [3.6, 3.6, -21.1, -14.6, -10.1], "optB88-vdW": [3.04, 3.04, -15.2, -9.7, -5.9], "RPBE": [2.41, 2.41, -8.5, -4.2, -1.2], "log10_prefactor": 17.0}, {"step": "C2H4* → C2H4(g)", "times": "6", "rev-vdW-DF2": [1.1, 1.1, 5.1, 6.9, 8.2], "r²SCAN+rVV10": [1.27, 1.27, 3.3, 5.5, 7.0], "optB88-vdW": [1.03, 1.03, 5.8, 7.6, 8.8], "RPBE": [0.45, 0.45, 12.0, 12.7, 13.1], "log10_prefactor": 16.6}, {"step": "2 H* → H2*", "times": "2", "values": "as above"}, {"step": "H2* → H2(g)", "times": "2", "values": "as above"}]}]}, "competing_reactions": {"fastest_steps_of_each_reactant_and_ligand": {"RhCp(CO)2*": [{"step": "RhCp(CO)2* → Rh(CO)2* + (Cp)*", "values": "as above"}, {"step": "RhCp(CO)2* → RhCp(CO)* + CO*", "rev-vdW-DF2": [-0.67, 0.26, 10.2, 10.7, 11.0], "r²SCAN+rVV10": [-0.73, 0.23, 10.5, 10.9, 11.2], "optB88-vdW": [-0.7, 0.23, 10.4, 10.9, 11.2], "RPBE": [-0.8, 0.17, 11.1, 11.4, 11.7], "bonds_at_the_saddle": "Rh–C 3.04 Å", "log10_prefactor": 12.9}, {"step": "RhCp(CO)2* → Rh(cyclo[CCHCHCHCH])(CO)2* + H*", "rev-vdW-DF2": [-0.09, 0.75, 6.2, 7.4, 8.2], "r²SCAN+rVV10": [-0.18, 0.72, 6.5, 7.6, 8.4], "optB88-vdW": [0.01, 0.88, 4.8, 6.2, 7.2], "RPBE": [0.45, 1.03, 3.3, 4.9, 6.1], "bonds_at_the_saddle": "C–H 1.57 Å", "log10_prefactor": 13.9}, {"step": "RhCp(CO)2* → RhCp(CO)2(g)", "rev-vdW-DF2": [2.64, 2.64, -9.0, -4.2, -0.9], "r²SCAN+rVV10": [2.98, 2.98, -12.6, -7.2, -3.5], "optB88-vdW": [2.59, 2.59, -8.5, -3.8, -0.5], "RPBE": [1.05, 1.05, 7.9, 9.8, 11.0], "log10_prefactor": 19.0}], "Al(C2H5)3*": [{"step": "Al(C2H5)3* → Al(C2H5)2* + C2H5*", "values": "as above"}, {"step": "Al(C2H5)3* → Al(C2H5)3(g)", "rev-vdW-DF2": [1.74, 1.74, 1.0, 4.1, 6.3], "r²SCAN+rVV10": [1.99, 1.99, -1.6, 2.0, 4.5], "optB88-vdW": [1.72, 1.72, 1.2, 4.3, 6.4], "RPBE": [0.16, 0.16, 13.0, 13.1, 13.1], "log10_prefactor": 19.4}], "(Cp)*": [{"step": "(Cp)* → cyclo[CCHCHCHCH]* + H*", "values": "as above"}, {"step": "(Cp)* → CHCHCHCHCH*", "rev-vdW-DF2": [0.97, 1.66, -4.2, -1.2, 0.8], "r²SCAN+rVV10": [0.92, 1.71, -4.8, -1.7, 0.5], "optB88-vdW": [0.94, 1.7, -4.7, -1.6, 0.5], "RPBE": [1.18, 1.75, -5.2, -2.1, 0.1], "bonds_at_the_saddle": "C–C 2.14 Å", "log10_prefactor": 13.3}], "CO*": [{"step": "CO* → CO(g)", "values": "as above"}, {"step": "CO* → C* + O*", "rev-vdW-DF2": [1.41, 2.69, -16.0, -11.1, -7.7], "r²SCAN+rVV10": [1.41, 2.88, -17.9, -12.7, -9.0], "optB88-vdW": [1.26, 2.67, -15.8, -10.9, -7.5], "RPBE": [1.98, 3.08, -20.1, -14.5, -10.6], "bonds_at_the_saddle": "C–O 1.78 Å", "log10_prefactor": 12.6}], "C2H5*": [{"step": "C2H5* → C2H4* + H*", "values": "as above"}, {"step": "C2H5* → CH3CH* + H*", "rev-vdW-DF2": [0.09, 0.55, 7.9, 8.7, 9.2], "r²SCAN+rVV10": [0.01, 0.5, 8.4, 9.1, 9.6], "optB88-vdW": [0.22, 0.67, 6.5, 7.6, 8.3], "RPBE": [0.26, 0.69, 6.4, 7.4, 8.2], "bonds_at_the_saddle": "C–H 1.68 Å", "log10_prefactor": 13.5}, {"step": "C2H5* → CH2* + CH3*", "rev-vdW-DF2": [0.54, 1.31, -1.1, 1.2, 2.9], "r²SCAN+rVV10": [0.39, 1.28, -0.8, 1.5, 3.1], "optB88-vdW": [0.66, 1.41, -2.1, 0.4, 2.2], "RPBE": [0.8, 1.5, -3.1, -0.4, 1.4], "bonds_at_the_saddle": "C–C 2.04 Å", "log10_prefactor": 12.8}]}, "the_precursor_alone": {"about": "One dose and purge of the precursor on the clean face at 400 °C, in rev-vdW-DF2's simulation.", "gases_given_off_less_taken_up_per_nm2": {"CO(g)": 8.0, "H2(g)": 4.5, "RhCp(CO)2(g)": -4.0}, "left_on_each_nm2": {"cyclo[CCCHCHCH]*": 2.8, "CCHCHCC*": 1.1, "Rh*": 0.51}, "one_of_its_routes": "RhCp(CO)2(g) → Rh(s) + cyclo[CCCHCHCH]* + 2 CO(g) + H2(g)", "steps": [{"step": "RhCp(CO)2(g) → RhCp(CO)2*", "values": "as above"}, {"step": "RhCp(CO)2* → Rh(CO)2* + (Cp)*", "values": "as above"}, {"step": "(Cp)* → cyclo[CCHCHCHCH]* + H*", "values": "as above"}, {"step": "cyclo[CCHCHCHCH]* → cyclo[CCCHCHCH]* + H*", "values": "as above"}, {"step": "Rh(CO)2* → Rh(CO)* + CO*", "values": "as above"}, {"step": "Rh(CO)* → Rh* + CO*", "values": "as above"}, {"step": "CO* → CO(g)", "times": "2", "values": "as above"}, {"step": "2 H* → H2*", "values": "as above"}, {"step": "H2* → H2(g)", "values": "as above"}, {"step": "Rh* → Rh(s)", "values": "as above"}]}, "by_thermodynamics": {"about": "Each reactant's most favourable overall reaction by itself or with the film, whatever its rate, among the calculated solids and this network's gases, by rev-vdW-DF2's free energy at 300 °C.", "RhCp(CO)2": {"reaction": "4/3 RhAl(s) + RhCp(CO)2(g) → 2/3 Al2O3(s) + 7/3 Rh(s) + 23/4 C(s) + 5/4 CH4(g)", "electronic energy, and free energy at 200, 300 and 400 °C with each gas at 1 bar, in eV": {"rev-vdW-DF2": [-7.49, -6.91, -6.79, -6.66], "r²SCAN+rVV10": [-7.96, -7.38, -7.26, -7.13], "optB88-vdW": [-7.91, -7.33, -7.21, -7.09], "RPBE": [-4.88, -4.3, -4.18, -4.06]}, "agreement": "The functionals agree on the sign at 300 °C, where they differ by up to 3.08 eV, or 48% of its mean size."}, "Al(C2H5)3": {"reaction": "Al(C2H5)3(g) → 1/4 Al4C3(s) + 3/2 C(s) + 15/4 CH4(g)", "electronic energy, and free energy at 200, 300 and 400 °C with each gas at 1 bar, in eV": {"rev-vdW-DF2": [-2.5, -4.0, -4.27, -4.53], "r²SCAN+rVV10": [-2.67, -4.17, -4.44, -4.7], "optB88-vdW": [-2.47, -3.97, -4.24, -4.5], "RPBE": [-2.22, -3.72, -3.99, -4.25]}, "agreement": "The functionals agree on the sign at 300 °C, where they differ by up to 0.45 eV, or 11% of its mean size."}}, "decomposition_in_the_gas": {"method": "Single points in Gaussian bases in our DFT code, on PBE0-D3(BJ) structures, for the single steps that a search with the learned potential OrbMol-v2 found likeliest. Saddles have transition-state theory's rates, and bonds that break without one a ceiling, from rejoining at every collision. The rates are for 10 Pa of the vapour in 100 Pa of N2, and are forward ones alone, so less is lost where the products rejoin. Surfaces, chains and routes of several steps aren't counted, and can be far faster. Against 5 measured rates of silanes' and aluminium alkyls' eliminations at high pressure, the rates were off by a mean factor of 18.1 in ωB97M-V, 19.8 in PBE0-D3(BJ) and 86.0 in r²SCAN-D4. As free-energy barriers, in ωB97M-V, 8 differences between them of over 0.2 eV (0.68 on average) were 29% off, and 100% had the right sign. So ωB97M-V missed our pass mark (tenfold, with differences under 50% off and 85% right in sign). No transition metal's rate was checked, nor the slowing at low pressure. These rates aren't in the simulation.", "RhCp(CO)2": {"fastest_at_400_°C": "RhCp(CO)2 → RhCp(CO) + CO", "log10 of a ceiling on the calculated channels' forward rate per second at 200, 300 and 400 °C": {"ωB97M-V": [-5.1, -1.1, 1.8], "PBE0-D3(BJ)": [-8.3, -3.7, -0.5], "r²SCAN-D4": [-9.8, -5.0, -1.6], "ωB97M(2)": [-7.9, -3.4, -0.2], "CCSD(T)": [-7.0, -2.6, 0.5]}}, "Al(C2H5)3": {"fastest_at_400_°C": "Al(C2H5)3 → AlH(C2H5)2 + C2H4", "log10 of the calculated channels' forward rate per second at 200, 300 and 400 °C": {"ωB97M-V": [-1.5, 1.0, 2.8], "PBE0-D3(BJ)": [-0.8, 1.6, 3.3], "r²SCAN-D4": [0.5, 2.6, 4.2], "ωB97M(2)": [-2.0, 0.6, 2.4], "CCSD(T)": [-1.8, 0.8, 2.6]}}}}, "simulated_growth": {"about": "Simulated every 25 °C. Growth is the metal's atoms a nm² in the last cycle, and counts from 0.15. It's unlimited, as in chemical vapour deposition, if it's over 30 or if a dose of the precursor by itself still deposits over a quarter as much after 200 to 1,900 s of it, on the shared steps, which lack any traps or routes that this cycle's add. That deposit may then still be changing, by tenfold or more. What one reactant deposits otherwise is named at about that share, and etching is a net loss of the metal. Such rates assume an endless supply of gas. Self-limited growth needn't be saturated, since the cycle may clear the residues that stop a reactant by itself. A window is where growth is self-limited, the metal's share of the deposit is within 9 at.% of the film's, the precursor doesn't go on depositing with its residues, and no foreign solid is named. One is named only if it's favoured at the end of every dose (in unlimited growth, of the precursor's), among the elements and the incomplete set of compounds, nearly all binary, that were calculated. The face also has to hold over one atom a nm² of each of its foreign elements, even if only in whole ligands, so a solid may be favoured within a window too. Of several, the one that gains most for each of its atoms is named, though another may be more stable. All four functionals put every checked deposition from a halide, a carbonyl or RuO4 too far uphill, by about half of its enthalpy's mean size, so a lack of growth, or etching, may be false even where they agree.", "doubt": "The precursor's carbon has no sink in the model's main runs, so any that stays shuts the face, and limits the growth by assumption. A lack of deposition by the precursor alone, or a window's upper end, is therefore no sign that it's stable. In the other limit, if its carbon can also become graphite with no barrier, which may be too easy, the precursor alone first goes on depositing at 475 °C in rev-vdW-DF2. Only bare C atoms and chains become graphite, so any other fragments can jam the face, and delay that by over 100 K.", "rev-vdW-DF2": {"outcomes": {"50 to 175 °C": "no growth of RhAl", "200 to 375 °C": "no growth of RhAl, with solid C favoured", "400 to 600 °C": "no growth of RhAl, with solid C favoured; the co-reactant by itself, from the clean face, goes on depositing its own metal", "625 to 650 °C": "the cycles deposit an excess of the co-reactant's metal, with solid C favoured; the co-reactant by itself, from the clean face, goes on depositing its own metal"}, "°C": [100, 150, 200, 250, 300, 350, 400], "Rh in a cycle": [0.012, 0, 0, 0, 0, 0, 0], "Al in a cycle": [0, 0, 0, 0, 0, 0, 0], "Rh from the precursor alone, with no sink for its carbon": [0.0053, 0.014, 0, 0, 0, 0, 0], "Rh from the precursor alone, if its residues can form solids, and its carbon graphite, with no barrier": [0.0053, 0.014, 0, 0, 0, 0, 0], "atoms from Al(C2H5)3 alone, in one dose after a long exposure of the clean face": [0, 0, 0, 0.016, 0.011, 0.064, 0.18], "still_changing_in_the_last_cycle": "125 and 600 to 625 °C", "C left in broken ligands by its first dose": [0.045, 2.4, 19, 20, 20, 20, 20], "at_400_°C_where_the_cycles_give_no_growth": {"left_on_each_nm2": {"Al*": 7.5, "Al(C2H5)*": 4.7, "CCHCHCC*": 3.4, "C2*": 0.4}, "most_limiting_step": "cyclo[CCHCHCHCH]* + H* → (Cp)*, in the dose and purge of Al(C2H5)3. Its barrier on the bare face is 0.52 eV. Made ten times faster both ways, it raises the growth a few cycles later from 9.9e-05 to 0.0035, the most of 23 tried that pile up no residue. Over the last 20 of 200 more cycles the mean growth is 0.00066 with that haste, and 6.5e-05 without."}}, "r²SCAN+rVV10": {"outcomes": {"50 to 175 °C": "no growth of RhAl", "200 to 250 °C": "no growth of RhAl, with solid C favoured", "275 to 575 °C": "no growth of RhAl, with solid C favoured; the co-reactant by itself, from the clean face, goes on depositing its own metal", "600 to 625 °C": "the cycles deposit an excess of the co-reactant's metal, with solid C favoured; the co-reactant by itself, from the clean face, goes on depositing its own metal", "650 °C": "the cycles deposit an excess of the co-reactant's metal, off the film's composition, with solid C favoured; the co-reactant by itself, from the clean face, goes on depositing its own metal"}, "°C": [100, 150, 200, 250, 300, 350, 400], "Rh in a cycle": [0, 0.0092, 0.026, 0, 0, 0, 0], "Al in a cycle": [0, 0.0069, 0.026, 0, 0, -0.009, 0], "Rh from the precursor alone, with no sink for its carbon": [0, 0.029, 0, 0, 0, 0, 0], "Rh from the precursor alone, if its residues can form solids, and its carbon graphite, with no barrier": [0, 0.029, 0, 0, 0, 0, 0], "atoms from Al(C2H5)3 alone, in one dose after a long exposure of the clean face": [0, 0, 0, 0.06, 0.45, 2.1, 5.7], "still_changing_in_the_last_cycle": "200, 375 and 600 °C", "where_the_film_loses_almost_only_Al,_which_can't_last": "350 °C", "earlier_cycles_that_did_grow_where_the_last_doesn't,_if_ten_or_more": {"225 °C": 16}, "C left in broken ligands by its first dose": [0.5, 2.1, 14, 20, 20, 20, 20], "at_400_°C_where_the_cycles_give_no_growth": {"left_on_each_nm2": {"Al*": 12, "Al(C2H5)*": 4.7, "C2*": 3.4, "CCHCHCC*": 1.1}, "most_limiting_step": "cyclo[CCHCHCHCH]* + H* → (Cp)*, in the dose and purge of Al(C2H5)3. Its barrier on the bare face is 0.51 eV. Made ten times faster both ways, it raises the growth a few cycles later from 0.00088 to 0.0032, the most of 3 tried that pile up no residue. Over the last 20 of 200 more cycles the mean growth is 0.91 with that haste, and 0.00068 without."}}, "optB88-vdW": {"outcomes": {"50 to 150 °C": "no growth of RhAl", "175 to 625 °C": "no growth of RhAl, with solid C favoured", "650 °C": "no growth of RhAl, with solid C favoured; the co-reactant by itself, from the clean face, goes on depositing its own metal"}, "°C": [100, 150, 200, 250, 300, 350, 400], "Rh in a cycle": [0, 0.015, 0, 0, 0, 0, 0], "Al in a cycle": [0, 0, 0.0078, 0, 0, 0, 0], "Rh from the precursor alone, with no sink for its carbon": [0, 0.0097, 0.0089, 0, 0, 0, 0], "Rh from the precursor alone, if its residues can form solids, and its carbon graphite, with no barrier": [0, 0.0097, 0.0089, 0, 0, 0, 0], "still_changing_in_the_last_cycle": "575 to 650 °C", "C left in broken ligands by its first dose": [0.0078, 0.15, 2.9, 19, 20, 20, 20], "at_400_°C_where_the_cycles_give_no_growth": {"left_on_each_nm2": {"Al(C2H5)*": 4.7, "CCHCHCC*": 3.8, "Al*": 2.9, "cyclo[CCCHCHCH]*": 0.14}, "most_limiting_step": "CHC* + H* → C2H2*, in the dose and purge of Al(C2H5)3. Its barrier on the bare face is 1.06 eV. Made ten times faster both ways, it raises the growth a few cycles later from 6.5e-08 to 1.1e-07, the most of 3 tried that pile up no residue. Over the last 20 of 200 more cycles the mean growth is 4.2e-06 with that haste, and 3.9e-08 without."}}, "RPBE": {"outcomes": {"50 to 150 °C": "no growth of RhAl", "175 to 650 °C": "no growth of RhAl, with solid C favoured"}, "°C": [100, 150, 200, 250, 300, 350, 400], "Rh in a cycle": [0, 0, 0.01, 0.0079, 0, 0, 0], "Al in a cycle": [0, 0, 0, 0, 0, 0, 0], "Rh from the precursor alone, with no sink for its carbon": [0, 0, 0, 0.0091, 0, 0, 0], "Rh from the precursor alone, if its residues can form solids, and its carbon graphite, with no barrier": [0, 0, 0, 0.0091, 0, 0, 0.0072], "still_changing_in_the_last_cycle": "300 to 325 and 650 °C", "C left in broken ligands by its first dose": [0.0066, 0.12, 0.48, 1.8, 11, 15, 15], "at_400_°C_where_the_cycles_give_no_growth": {"left_on_each_nm2": {"CCHCHCC*": 2.4, "Rh*": 1.7, "cyclo[CCCHCHCH]*": 1.4, "Al(C2H5)*": 0.57}, "most_limiting_step": "Al(C2H5)* → Al* + C2H5*, in the dose and purge of Al(C2H5)3. Its barrier on the bare face is 1.83 eV. Made ten times faster both ways, it raises the growth a few cycles later from 0.00026 to 0.0022, the most of 1 tried that pile up no residue. Over the last 20 of 200 more cycles the mean growth is 0.00065 with that haste, and 0.00018 without."}}, "rev-vdW-DF2, if every adsorbate crowds every other": {"50 to 175 °C": "no growth of RhAl", "200 to 650 °C": "no growth of RhAl, with solid C favoured"}}, "one_simulated_cycle": {"about": "Cycle 100 of rev-vdW-DF2's simulation at 400 °C, on each nm². Only the largest amounts are given.", "doses": [{"dose": "RhCp(CO)2", "gases_given_off_less_taken_up": {"H2(g)": 0.0076}, "left_after_its_purge": {"Al*": 7.5, "Al(C2H5)*": 4.7, "CCHCHCC*": 3.4, "C2*": 0.4, "cyclo[CCCHCHCH]*": 0.33}, "change_in_solids": {}}, {"dose": "Al(C2H5)3", "gases_given_off_less_taken_up": {"C2H4(g)": 0.06, "H2(g)": 0.023, "Al(C2H5)3(g)": -0.021}, "left_after_its_purge": {"Al*": 7.5, "Al(C2H5)*": 4.7, "CCHCHCC*": 3.4, "C2*": 0.4, "cyclo[CCCHCHCH]*": 0.34}, "change_in_solids": {}}], "atoms_still_piling_up_in_each_cycle": {"Al": 0.018}}, "simulated_window_up_to_400_°C": {"rev-vdW-DF2": "none", "r²SCAN+rVV10": "none", "optB88-vdW": "none", "RPBE": "none", "agreement": "No functional has one.", "rev-vdW-DF2, if every adsorbate crowds every other": "none"}}